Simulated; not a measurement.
{"formula": "C15H11Cl2NO2", "space_group": "P-1", "property": "electric field gradients and quadrupole couplings", "method": {"name": "r²SCAN+rVV10", "program": "dft", "known_error": "In our tests on 74 crystals, 83 quadrupole couplings of various elements lay typically 10% from the measured ones, and within 25% four times in five, though small ones can be far off."}, "notes": ["The gradients are for atoms at rest. Vzz is the tensor's principal value of largest size. A coupling is the size of eQVzz/h, for the isotope's tabulated quadrupole moment Q (Stone, IAEA, INDC(NDS)-0833, 2021). A site's number counts its element's sites in the structure's order.", "Our tests had no ²H, and no ¹⁴N in a molecule. Where water or a CH₃, NH₃ or NH₄ group turns, a measured coupling is an average, and can be far smaller.", "The remaining notes are on the crystal's structure and ground state.", "In a crystal of molecules, the gap in r²SCAN+rVV10 was typically 35 to 45% narrower than by G₀W₀ in our tests."], "caution": "Some of these results are doubtful; see the notes after them.", "structure": {"cell": {"a": 5.932, "b": 9.845, "c": 11.604, "alpha": 83.22, "beta": 77.62, "gamma": 81.85}, "sites": [["C", "2i", 0.0122, 0.1034, 0.2647], ["C", "2i", 0.0281, 0.5661, 0.3473], ["C", "2i", 0.0701, 0.2203, 0.1855], ["C", "2i", 0.0808, 0.1996, 0.7265], ["C", "2i", 0.0977, 0.6659, 0.8215], ["C", "2i", 0.1043, 0.8417, 0.3122], ["C", "2i", 0.1148, 0.338, 0.7109], ["C", "2i", 0.1825, 0.9798, 0.2748], ["C", "2i", 0.2066, 0.6082, 0.3904], ["C", "2i", 0.2086, 0.8932, 0.6623], ["C", "2i", 0.2475, 0.7448, 0.3709], ["C", "2i", 0.3165, 0.6651, 0.7491], ["C", "2i", 0.3692, 0.7775, 0.6685], ["C", "2i", 0.372, 0.3036, 0.0207], ["C", "2i", 0.3785, 0.7296, 0.0429], ["H", "2i", -0.0013, 0.5417, 0.6408], ["H", "2i", 0.0575, 0.578, 0.8836], ["H", "2i", 0.1918, 0.1255, 0.7726], ["H", "2i", 0.2515, 0.371, 0.746], ["H", "2i", 0.2535, 0.9809, 0.6002], ["H", "2i", 0.3153, 0.5333, 0.4373], ["H", "2i", 0.279, 0.6494, 0.0299], ["H", "2i", 0.3922, 0.7782, 0.3988], ["H", "2i", 0.3781, 0.7281, 0.137], ["H", "2i", 0.405, 0.1342, 0.1377], ["H", "2i", 0.4454, 0.5762, 0.7559], ["O", "2i", 0.2622, 0.4078, 0.9824], ["O", "2i", 0.3935, 0.987, 0.2494], ["N", "2i", 0.2922, 0.2162, 0.1151], ["Cl", "2i", 0.2321, 0.8924, 0.9981], ["Cl", "2i", 0.3599, 0.2273, 0.4259]], "relaxed_in": "r²SCAN+rVV10", "starting_structure": "a measured one from the Crystallography Open Database"}, "values": {"sites": {"C1": {"Vzz_1e21_V_per_m2": 1.57, "asymmetry": 0.41}, "C2": {"Vzz_1e21_V_per_m2": 3.49, "asymmetry": 0.04}, "C3": {"Vzz_1e21_V_per_m2": -2.84, "asymmetry": 0.28}, "C4": {"Vzz_1e21_V_per_m2": 3.37, "asymmetry": 0.14}, "C5": {"Vzz_1e21_V_per_m2": 2.83, "asymmetry": 0.48}, "C6": {"Vzz_1e21_V_per_m2": 2.28, "asymmetry": 0.48}, "C7": {"Vzz_1e21_V_per_m2": 3.01, "asymmetry": 0.08}, "C8": {"Vzz_1e21_V_per_m2": 4.58, "asymmetry": 0.17}, "C9": {"Vzz_1e21_V_per_m2": 2.98, "asymmetry": 0.14}, "C10": {"Vzz_1e21_V_per_m2": 2.81, "asymmetry": 0.11}, "C11": {"Vzz_1e21_V_per_m2": 3.38, "asymmetry": 0.12}, "C12": {"Vzz_1e21_V_per_m2": 2.93, "asymmetry": 0.21}, "C13": {"Vzz_1e21_V_per_m2": -3.36, "asymmetry": 0.86}, "C14": {"Vzz_1e21_V_per_m2": 3.26, "asymmetry": 0.53}, "C15": {"Vzz_1e21_V_per_m2": 4.56, "asymmetry": 0.26}, "H1": {"Vzz_1e21_V_per_m2": 2.86, "asymmetry": 0.05, "isotope": "2H", "quadrupole_coupling_size_MHz": 0.198, "highest_NQR_line_MHz": 0.151}, "H2": {"Vzz_1e21_V_per_m2": 2.79, "asymmetry": 0.04, "isotope": "2H", "quadrupole_coupling_size_MHz": 0.193, "highest_NQR_line_MHz": 0.147}, "H3": {"Vzz_1e21_V_per_m2": 2.8, "asymmetry": 0.06, "isotope": "2H", "quadrupole_coupling_size_MHz": 0.193, "highest_NQR_line_MHz": 0.148}, "H4": {"Vzz_1e21_V_per_m2": 2.88, "asymmetry": 0.07, "isotope": "2H", "quadrupole_coupling_size_MHz": 0.199, "highest_NQR_line_MHz": 0.152}, "H5": {"Vzz_1e21_V_per_m2": 2.83, "asymmetry": 0.07, "isotope": "2H", "quadrupole_coupling_size_MHz": 0.196, "highest_NQR_line_MHz": 0.15}, "H6": {"Vzz_1e21_V_per_m2": 2.87, "asymmetry": 0.05, "isotope": "2H", "quadrupole_coupling_size_MHz": 0.199, "highest_NQR_line_MHz": 0.151}, "H7": {"Vzz_1e21_V_per_m2": 2.64, "asymmetry": 0.06, "isotope": "2H", "quadrupole_coupling_size_MHz": 0.182, "highest_NQR_line_MHz": 0.14}, "H8": {"Vzz_1e21_V_per_m2": 2.83, "asymmetry": 0.05, "isotope": "2H", "quadrupole_coupling_size_MHz": 0.196, "highest_NQR_line_MHz": 0.149}, "H9": {"Vzz_1e21_V_per_m2": 2.71, "asymmetry": 0.07, "isotope": "2H", "quadrupole_coupling_size_MHz": 0.188, "highest_NQR_line_MHz": 0.144}, "H10": {"Vzz_1e21_V_per_m2": 3.01, "asymmetry": 0.19, "isotope": "2H", "quadrupole_coupling_size_MHz": 0.208, "highest_NQR_line_MHz": 0.166}, "H11": {"Vzz_1e21_V_per_m2": 2.85, "asymmetry": 0.05, "isotope": "2H", "quadrupole_coupling_size_MHz": 0.197, "highest_NQR_line_MHz": 0.15}, "O1": {"Vzz_1e21_V_per_m2": -14.8, "asymmetry": 0.19, "isotope": "17O", "quadrupole_coupling_size_MHz": 9.15, "highest_NQR_line_MHz": 2.73}, "O2": {"Vzz_1e21_V_per_m2": -17.3, "asymmetry": 0.15, "isotope": "17O", "quadrupole_coupling_size_MHz": 10.7, "highest_NQR_line_MHz": 3.2}, "N": {"Vzz_1e21_V_per_m2": -5.82, "asymmetry": 0.72, "isotope": "14N", "quadrupole_coupling_size_MHz": 2.87, "highest_NQR_line_MHz": 2.67}, "Cl1": {"Vzz_1e21_V_per_m2": 35.7, "asymmetry": 0.06, "Vzz_axis": "towards a neighbouring C", "isotope": "35Cl", "quadrupole_coupling_size_MHz": 70.6, "highest_NQR_line_MHz": 35.3}, "Cl2": {"Vzz_1e21_V_per_m2": 35.0, "asymmetry": 0.07, "Vzz_axis": "towards a neighbouring C", "isotope": "35Cl", "quadrupole_coupling_size_MHz": 69.2, "highest_NQR_line_MHz": 34.6}}}, "ground_state": {"method": "r²SCAN+rVV10", "program": "dft", "energy_above_hull_meV_per_atom": 260, "magnetic_order": "none"}, "notes_on_the_results": {"notes": ["By Löwdin's projections, Cl1's p orbital along the axis of Vzz holds 1.29 electrons, and the two across it 1.96 each on average; Cl2's p orbital along the axis of Vzz holds 1.27 electrons, and the two across it 1.94 each on average. These counts move charge from anions to cations, so they compare only between sites with like neighbours, and to about 0.03 electron. In our tests such counts followed large changes of a gradient, but not always those of about 10%.", "Where the asymmetry is near 1, Vzz's sign and axis say little.", "The remaining notes are on the crystal's structure and ground state.", "Its volume ends 7% smaller than in the measured structure from which it began. The calculation leaves out thermal and zero-point expansion."]}, "run_times": {"this_property": ["r²SCAN+rVV10 single point with electric field gradients (62 atoms, 72 k-points): 29 s on 16 vCPUs (Intel Xeon).", "r²SCAN+rVV10 single point (62 atoms, 72 k-points): 58 s on 16 vCPUs (Intel Xeon).", "Together these used 23 vCPU-minutes."]}}